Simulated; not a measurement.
{"formula": "PbSnTe2", "space_group": "R3m", "property": "point defect", "of": {"defect": "In on Sn's site"}, "method": {"name": "DD-RSH-CAM supercell at one k-point, with the atoms held where r²SCAN+rVV10 left them after a search in PBEsol, and corrected for its size", "program": "VASP 6.6.1, with our DFT code for the band gap and the permittivities, our DFT code for the step to the valence-band top, and pydefect 0.10.1 for the correction", "known_error": "Seventeen donors' levels were 0.19 eV from measured ones on average, but the six deeper than 0.1 eV were 0.4 off and the worst 1.7. Any check of this hybrid's levels against measurement, here or in the notes, used r²SCAN's step from the supercell's highest filled level to the valence-band top. None was repeated with the hybrid's own step, which is used here. That step is calculated in our DFT code, and is taken to be the same in VASP."}, "notes": ["Charges from +1 to −1 were calculated, in a supercell of 48 atoms whose images lie 12.2 Å apart. There, at one mean-value k-point, away from Γ, VASP relaxed eight defect structures with PBEsol, and then, with r²SCAN+rVV10, the best at each charge that the defect held. A relaxation stops, often at its first step in the second functional, once it is predicted to gain under 4 meV more in the first or 8 meV in the second, and that gain is counted. One that runs out of steps may have up to 50 meV left. The size correction (after Kumagai and Oba) uses a static permittivity of 37 to 45 by axis.", "Only the nearest neighbours are listed, so longer bonds may be left out.", "The remaining notes are on the crystal's structure and ground state.", "Without spin–orbit coupling, the gap in r²SCAN+rVV10 of a compound of Pb, Bi or Po can be far wider than the real one, as it is in PbTe and Bi₂Te₃.", "With spin–orbit coupling a gap in r²SCAN+rVV10 is usually too narrow, so it needn't be nearer the real one than the gap without."], "caution": "The crystal's structure or ground state is in some doubt; see the notes after the results.", "structure": {"cell": {"a": 4.42, "c": 24.235}, "sites": [["Pb", "3a", 0, 0, 0], ["Sn", "3a", 0, 0, 0.172], ["Te", "3a", 0, 0, 0.5937], ["Te", "3a", 0, 0, 0.7713]], "relaxed_in": "r²SCAN+rVV10", "starting_structure": "a calculated one from the Alexandria database"}, "values": {"host_band_gap_eV": 0.43, "stable_charges": [1, -1], "transition_levels": [{"charges": "+1/-1", "above_valence_band_eV": 0.23, "below_conduction_band_eV": 0.2}]}, "ground_state": {"method": "r²SCAN+rVV10", "program": "our DFT code", "energy_above_hull_meV_per_atom": 58, "magnetic_order": "none"}, "notes_on_the_results": {"notes": ["VASP then ran DD-RSH-CAM on two of the defect's structures and on the perfect cell, with the atoms held. Those are the states that were stable in r²SCAN or might become so, and the hybrid hasn't tested any other charge. The valence-band top is the perfect cell's highest level, moved by DD-RSH-CAM's own step from its k-point to the true top, and the gap of 0.4 eV is DD-RSH-CAM's by our DFT code. Spin–orbit coupling is left out, and may narrow that gap by up to about 1 eV. The step from the perfect cell's highest filled level to the valence-band top is 0.06 eV, by two DD-RSH-CAM runs in our DFT code on r²SCAN+rVV10's structures: the perfect supercell at its one k-point, and the crystal's own cell on a k-mesh. Having only one k-point shifts that level, usually downwards through the exact exchange, and counting the step from it cancels that error. DD-RSH-CAM's share of exact exchange falls from 100% at short range to 5% at long range, which is the inverse of the crystal's electronic permittivity, and is half way between at 0.4 Å.", "As the Fermi level rises through the gap, the defect's charge goes from +1 to −1. (+1/−1) lies 0.23 eV above the valence-band top and 0.20 eV below the conduction-band bottom. It takes more than one electron at once (negative U), and there the charge 0 lies 0.19 eV higher by a hydrogen-like estimate.", "Counting from the valence-band top, the study from r²SCAN+rVV10's energies, in HSE06's gap of 0.5 eV, has (+1/−1) at 0.28 eV. That puts (+1/−1) 0.25 eV below HSE06's conduction-band bottom.", "At a charge of −1, it has 6 Te at 3.13 to 3.29 Å, where Sn had 6 Te at 3.03 to 3.33 Å. At a charge of +1, it has 6 Te at 3.01 to 3.33 Å, where Sn had 6 Te at 3.03 to 3.33 Å.", "The remaining notes are on the crystal's structure and ground state.", "Another structure of this formula, one from the Materials Project in space group R-3m, lies 53 meV per atom below the crystal."]}, "run_times": {"this_property": ["Our DFT code, r²SCAN DFPT permittivity and Born charges with their ground state (4 atoms, 196 k-points, 784-point k-mesh for the density and further k-points of its own for the field's response): 97 s on 4 vCPUs (AMD EPYC).", "Our DFT code, RPA@r²SCAN dielectric matrix at one q-point with its ground state (4 atoms, 4 k-points, 1,227 empty bands, 150 eV screening cutoff): 9 s on 16 vCPUs (AMD EPYC).", "Our DFT code, DD-RSH-CAM single point (4 atoms, 108 k-points): 32 s on 16 vCPUs (AMD EPYC).", "Our DFT code, DD-RSH-CAM's screened stand-in single point with band energies (4 atoms, 108 k-points, bands at 9 k-points): 76 s on 16 vCPUs (AMD EPYC).", "Our DFT code, r²SCAN single point, 2 runs (4 atoms): 5 s (75 k-points) and 8 s (338 k-points) on 4 vCPUs (AMD EPYC).", "Our DFT code, r²SCAN single point with band energies, 5 runs (4 atoms, 196 k-points): from 5 s (bands at 4 k-points) to 13 s (bands at 99 k-points) on 4 vCPUs (AMD EPYC), summing to 41 s.", "Our DFT code, HSE06 single point with band energies (4 atoms, 108 k-points, bands at 9 k-points): 86 s on 16 vCPUs (AMD EPYC).", "Our DFT code, r²SCAN DFPT Γ-point phonons, permittivity and Born charges with their ground state (4 atoms, 196 k-points, 784-point k-mesh for the density and further k-points of its own for the field's response): 44 s on 16 vCPUs (AMD EPYC).", "pydefect, finite-size charge corrections, 10 runs: 2 to 3 s each on 4 vCPUs, summing to 28 s.", "Our DFT code, DD-RSH-CAM single point of the perfect supercell for the step to the valence-band top (48 atoms, 1 k-point): 17 s on 16 vCPUs (Intel Xeon).", "Our DFT code, DD-RSH-CAM single point with band edges for the step to the valence-band top (4 atoms, 147 k-points): 9 s on 16 vCPUs (Intel Xeon).", "Its runs, timed or not, include those on the perfect crystal, and the semilocal search for the defect's structures."]}}